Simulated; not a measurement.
{"formula": "Rb2PtH6", "space_group": "Fm-3m", "property": "orbital make-up of the electronic states", "method": {"name": "r²SCAN, with Löwdin's projections of the states", "program": "our DFT code", "known_error": "In our tests on 61 crystals, our DFT code and VASP agreed within 0.05 eV on a centre and 1 point on a share nine times in ten, but another choice of orbitals often changes a share by 10 to 60% of itself, and typically moves a centre by 0.1 eV, or by 0.3 for an early metal's d and 0.7 for a metal's p."}, "notes": ["Our DFT code projects the states on free atoms' orbitals, made orthogonal by Löwdin's method, and our own script averages over energy, so counts and shares are approximate.", "A shell's centre is the mean energy of the middle 80% of its filled states, over all its element's atoms, and its marks are the means around their 10% and 90% points. Its count includes its share of the bonds, so a formally empty shell has one too.", "Energies are from the valence-band top, and states are counted down to −12 eV, or −17 for Rb 4p. A shell may have gaps between its marks, so its centre is a mean and needn't be a level. Weight in a distant band can pull a mark far out, and the centre too.", "The shares of the highest filled and the lowest empty state are means over any states that are degenerate with them. Those within 0.3 eV can differ, since a flatter band nearby can outweigh that state.", "The rest of the states lies in shells that aren't named, such as most elements' outer s, or in no orbital, as between the atoms. Most metals' empty p shells aren't projected on, so their neighbours' counts and shares take in part of that weight.", "These states are calculated without spin–orbit coupling, which would split Pt 5d and Rb 4p.", "The remaining notes are on the crystal's structure and ground state.", "The gap in r²SCAN is typically 20 to 30% too narrow, by our tests.", "With spin–orbit coupling a gap in r²SCAN is usually too narrow, so it needn't be nearer the real one than the gap without."], "structure": {"cell": {"a": 8.505}, "sites": [["Rb", "8c", 0.25, 0.25, 0.25], ["Pt", "4a", 0, 0, 0], ["H", "24e", 0.193, 0, 0]], "relaxed_in": "r²SCAN", "starting_structure": "a calculated one from the Materials Project"}, "values": {"filled_shells": {"Rb 4p": {"electrons_per_atom": 6.0, "centre_eV": -8.87, "lower_mark_eV": -9.0, "upper_mark_eV": -8.7}, "Pt 5d": {"electrons_per_atom": 8.8, "centre_eV": -1.61, "lower_mark_eV": -3.9, "upper_mark_eV": -0.7}, "H 1s": {"electrons_per_atom": 1.3, "centre_eV": -1.25, "lower_mark_eV": -4.4, "upper_mark_eV": 0.0}}, "shares_within_0.3_eV_of_the_valence_band_top_percent": {"H 1s": 93, "Pt 5d": 1, "the rest": 6}, "shares_within_0.3_eV_of_the_conduction_band_bottom_percent": {"H 1s": 47, "Pt 5d": 17, "the rest": 36}, "shares_of_the_highest_filled_state_percent": {"H 1s": 95, "the rest": 5}, "shares_of_the_lowest_empty_state_percent": {"H 1s": 49, "Pt 5d": 17, "the rest": 34}}, "ground_state": {"method": "r²SCAN", "program": "our DFT code", "energy_above_hull_meV_per_atom": 0, "magnetic_order": "none"}, "notes_on_the_results": {"notes": ["The highest energy at which Rb 4p holds most of the states is −8.65 eV, and the next band begins 3.75 eV above that."]}, "run_times": {"this_property": ["Our DFT code, r²SCAN single point with density of states (9 atoms, 5×5×5 k-mesh, 11×11×11 k-mesh for the density of states): 8 s on 4 vCPUs (AMD EPYC)."]}}